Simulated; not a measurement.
{"formula": "TbN", "space_group": "Fm-3m", "property": "the elastic constants, and the bulk, shear and Young's moduli", "method": {"name": "small strains, starting from the crystal as relaxed in vdW-DF-cx", "program": "VASP 6.6.1", "run_in": "vdW-DF-cx", "as_run": ["VASP strained the relaxed crystal, in vdW-DF-cx."], "in_general": "The cell is strained slightly along each independent direction, its atoms are relaxed, and the elastic constants are read from the stresses, in the ground state's own method and magnetic order. The moduli are Hill's means for a dense polycrystal at 0 K. They say how a perfect crystal gives at first, and nothing of when it yields or breaks. Our DFT code, VASP or ABINIT gives the forces and stresses, and our own scripts fit the constants to them. Outside our DFT code they also relax the atoms, and they correct VASP's stress for its cutoff.", "caveats": ["Our PAW files hold the 4f electrons of Tb in the core, as those of a trivalent ion, so its 4f moments and levels are left out unless a method treats that shell by name."]}, "notes": ["VASP strained the relaxed crystal, in vdW-DF-cx."], "values": {"bulk_modulus_in_GPa": 172, "shear_modulus_in_GPa": 129, "Young's_modulus_in_GPa": 310}, "structure": {"cell": {"a": 4.9}, "sites": [["Tb", "4a", 0, 0, 0], ["N", "4b", 0.5, 0.5, 0.5]], "relaxed_in": "vdW-DF-cx", "starting_structure": "a measured one from the Crystallography Open Database"}, "notes_on_the_results": {"notes": ["Elastic constants in GPa (atoms relaxed under strains of about 2%): C₁₁ = 368, C₁₂ = 74.8, C₄₄ = 119.", "A polycrystal, by Hill's mean: bulk modulus 172 GPa, shear modulus 129 GPa, Young's modulus 310 GPa, Poisson's ratio 0.20."]}, "run_times": {"this_calculation": ["The learned potential PET-OMat, finite-difference Hessian to precondition DFT's relaxation, 2 runs (2 atoms): 1 s each on 4 vCPUs (Intel Xeon).", "VASP, vdW-DF-cx relaxation in a fixed cell for the elastic constants, 2 runs (2 atoms, 24×24×24 k-mesh, 1 step): 1.7 to 3.2 min each on 16 vCPUs.", "Together these used 77 vCPU-minutes."]}}